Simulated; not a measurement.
{"formula": "Cu2FeAlO4", "space_group": "P-3m1", "property": "magnetic ground state among collinear orders", "method": {"name": "r²SCAN+U (U = 2.5 eV on Fe)", "program": "dft", "known_error": "On oxides and halides with a U in our tests, it told rightly whether a magnet has a net moment or is an antiferromagnet in 158 of 184, missed measured ordered moments by 0.3 μB on average, and gave an order to 10 of 11 that really have none. Its competing phases and elements may have used any of our builds. Put on one zero, their energies agreed within 0.13 meV per atom in nine of ten, but about one magnetic run in fifty ended in another state."}, "notes": ["The moments are spins alone, and a site's is that within a sphere whose radius is about 0.4 of its atom's shortest bond.", "A label such as O1 counts that element's sites, in the structure's order.", "r²SCAN binds monovalent Cu in oxides too weakly against divalent Cu and the metal, by about 0.1 eV for each Cu atom in our test against measurement. So it makes Cu₂O unstable against CuO and Cu, though the real one is stable.", "In our tests on oxides, the gap in r²SCAN with a U missed measured ones by 0.5 eV on average, and was about as often too wide as too narrow."], "caution": "Some of these results are doubtful; see the notes after them.", "values": {"magnetic_order": "antiferromagnetic", "kind_of_order_is_decided_in_this_method": true, "net_moment_μB_per_formula_unit": 0.0, "site_moments_μB": {"Fe": [3.95, -3.95], "O1": [0.27, -0.27, 0.09, -0.09]}, "list_of_orders": [{"order": "the ground state's order (spins opposed in 1/3 of the Fe–Fe pairs at 2.93 Å and none at 11.42 Å)", "energy_meV_per_magnetic_atom": -1.5}, {"order": "spins opposed in 1/3 of the Fe–Fe pairs at 2.93 Å and all at 11.42 Å", "energy_meV_per_magnetic_atom": -1.5}, {"order": "spins opposed in 1/3 of the Fe–Fe pairs at 2.93 Å and half at 11.42 Å", "energy_meV_per_magnetic_atom": -1.5}, {"order": "spins opposed in none of the Fe–Fe pairs at 2.93 Å and all at 11.42 Å", "energy_meV_per_magnetic_atom": 0.0}, {"order": "parallel spins", "energy_meV_per_magnetic_atom": 0}]}, "structure": {"cell": {"a": 2.933, "c": 11.41}, "sites": [["Cu", "2d", "1/3", "2/3", 0.2546], ["Fe", "1a", 0, 0, 0], ["Al", "1b", 0, 0, 0.5], ["O", "2d", "1/3", "2/3", 0.0943], ["O", "2d", "1/3", "2/3", 0.4176]], "relaxed_in": "r²SCAN+U (U = 2.5 eV on Fe)", "starting_structure": "a calculated one from the Open Quantum Materials Database"}, "ground_state": {"method": "r²SCAN+U", "program": "dft", "energy_above_hull_meV_per_atom": 28}, "notes_on_the_results": {"notes": ["By their coarse meshes of k-points, the list's energies can be several meV off.", "Spins are opposed in 1/3 of the Fe–Fe pairs at 2.93 Å. The spins form (100) layers 2.5 Å apart, two up and two down.", "This is the lowest state found from nine collinear starts. The list's distances and energies, per Fe, are from rougher runs with fewer k-points, on the structure relaxed from parallel spins. With the two compared states relaxed and with the full k-points, this state lies 2.2 meV per Fe below parallel spins. The list leaves out further states, from +10.1 up.", "By our own fit to the orders' energies, the couplings compete. So a non-collinear order, which this search leaves out, is likely to be lower."]}}